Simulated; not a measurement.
{"formula": "Sr2AlSbTe5", "space_group": "Cmc2_1", "property": "large polarons", "method": {"name": "r²SCAN+rVV10, by Fröhlich's model and Feynman's solution of it, from the band masses, the Born charges and the vibrations at Γ, with the response to a field in r²SCAN", "program": "dft", "known_error": "In our tests on six simple semiconductors and halides, the electrons' coupling lay within 20% of the value that follows from measurements in five (listed by Devreese, arXiv:cond-mat/0004497) and was half of it in CuCl (whose measured phonon we took from memory), and holes, edges of d or f bands and compounds of Pb, Bi or Po weren't tested."}, "notes": ["Spin–orbit coupling is left out. Where an edge is made of the levels of Sb or Te, other than s levels, it can change that carrier's mass severalfold, and the other values change with the mass.", "Masses are in electron masses, at the polar phonons' energy from each band edge, and α is the Fröhlich coupling. The model leaves out short-range forces, which can trap a carrier whatever its α.", "Here k is in the reciprocal vectors of the cell that is given.", "The remaining notes are on the crystal's structure and ground state.", "The gap in r²SCAN+rVV10 is typically 20 to 30% too narrow, by our tests."], "caution": "Some of these results are doubtful; see the notes after them.", "values": {"electron_frohlich_coupling": null, "electron_polaron_binding_meV": null, "electron_polaron_mass_m_e": null, "hole_frohlich_coupling": 1.32, "hole_polaron_binding_meV": 20, "hole_polaron_mass_m_e": 0.46, "mean_longitudinal_polar_phonon_meV": 15}, "structure": {"cell": {"a": 4.372, "b": 19.714, "c": 13.8}, "sites": [["Sr", "4a", 0, 0.1125, 0], ["Sr", "4a", 0, 0.1264, 0.3609], ["Al", "4a", 0, 0.4395, 0.2542], ["Sb", "4a", 0, 0.2086, 0.656], ["Te", "4a", 0, 0.0403, 0.646], ["Te", "4a", 0, 0.2843, 0.0069], ["Te", "4a", 0, 0.3129, 0.3184], ["Te", "4a", 0, 0.3545, 0.6786], ["Te", "4a", 0, 0.4952, 0.9157]], "relaxed_in": "r²SCAN+rVV10", "starting_structure": "a calculated one from the Alexandria database"}, "ground_state": {"method": "r²SCAN+rVV10", "program": "dft", "energy_above_hull_meV_per_atom": 20, "magnetic_order": "none"}, "notes_on_the_results": {"notes": ["ε∞ is 9.80 and ε₀ is 32.6, and 1/ε∞ − 1/ε₀, as a mean over directions, is 0.0697. The longitudinal polar modes that screen most lie between 8 and 20 meV.", "Electrons, at Γ: the conductivity mass is 0.32, and α uses ⟨√m⟩² = 0.41. Summed over the polar modes, α is 1.38, and with a mean phonon of 15 meV the length √(ħ/2mω) is 25.2 Å. The polaron is bound by 20.8 meV, and its mass is 0.45. With the band's anisotropy, the coupling is taken to add to the polaron's mass as α = 1.78 would in a round band. By direction and band, the masses run from about 0.15 to 1.4 or more, so one mass stands for them only roughly. None of these numbers for the electrons counts as a value, since in r²SCAN+rVV10 another valley at a point near k = (0, 0.86, 0.43), or a flat stretch of the band, lies within 0.05 eV of their edge, and the model leaves that out.", "Holes, at a point near k = (0.22, 1, 0): the conductivity mass is 0.36, and α uses ⟨√m⟩² = 0.37. Summed over the polar modes, α is 1.32, and with a mean phonon of 15 meV the length √(ħ/2mω) is 26.4 Å. The polaron is bound by 19.9 meV, and its mass is 0.46.", "With so narrow a calculated gap, ε∞ and a light band's mass can be far off, and the polarons' values with them."]}, "run_times": {"this_property": ["r²SCAN+rVV10 finite-difference Γ-point phonons with their ground state (18 atoms, 24 k-points): 6.8 min on 16 vCPUs (Intel Xeon).", "r²SCAN DFPT permittivity and Born charges with their ground state (18 atoms, 24 k-points, 162-point k-mesh for the density and further k-points of its own for the field's response): 4.6 min on 16 vCPUs (Intel Xeon).", "r²SCAN+rVV10 single point with band energies, 4 runs (18 atoms, 20 k-points): from 14 s (bands at 25 k-points) to 3.2 min (bands at 98 k-points) on 16 vCPUs, summing to 4.5 min.", "Together these used 4.2 vCPU-hours."]}}